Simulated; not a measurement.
{"formula": "SrGa2P2", "space_group": "R-3m", "property": "dielectric response", "method": {"name": "r²SCAN perturbation theory, at 0 K", "program": "dft", "known_error": "In our tests against measurements, in r²SCAN, electronic permittivities of main-group and closed-shell compounds were typically 4% too high (65 crystals), and static ones under 20 were 4% off (85, mostly measured at room temperature)."}, "notes": ["The indices and the reflectance, at normal incidence, hold well below the gap and above the vibrations, and the polarisability is by Clausius and Mossotti's relation. A single permittivity is a mean over directions, and the single index and the reflectance follow from the mean electronic permittivity. The principal indices are listed lowest first, and the birefringence is their spread.", "Tensors have x along a and y in the plane of a and b, and a Born tensor is that of the atom at its site's listed position, with a row for each direction of the field.", "The listed frequencies are harmonic, at Γ and transverse, with each degenerate set given once. Stability away from Γ wasn't calculated."], "caution": "Some of these results are doubtful; see the notes after them.", "structure": {"cell": {"a": 3.919, "c": 25.236}, "sites": [["Sr", "3a", 0, 0, 0], ["Ga", "6c", 0, 0, 0.4518], ["P", "6c", 0, 0, 0.2523]], "relaxed_in": "r²SCAN", "starting_structure": "a calculated one, made by putting other elements into a structure from the Materials Project or the Crystallography Open Database and relaxing it with the learned potential PET-OMat"}, "values": {"static_permittivity": 16.0, "electronic_permittivity": 10.7, "ionic_permittivity": 5.32, "refractive_index": 3.28, "principal_refractive_indices": [3.227, 3.227, 3.369], "birefringence": 0.142, "reflectance_below_the_gap": 0.283, "electronic_polarisability_Å3_per_formula_unit": 20.4, "static_permittivity_tensor": [[14.9, 0, 0], [0, 14.9, 0], [0, 0, 18.3]], "electronic_permittivity_tensor": [[10.4, 0, 0], [0, 10.4, 0], [0, 0, 11.4]], "born_charges_e": [{"site": "Sr", "mean": 2.66, "tensor": [[2.03, 0, 0], [0, 2.03, 0], [0, 0, 3.91]]}, {"site": "Ga", "mean": 1.75, "tensor": [[2.12, 0, 0], [0, 2.12, 0], [0, 0, 1.0]]}, {"site": "P", "mean": -3.08, "tensor": [[-3.14, 0, 0], [0, -3.14, 0], [0, 0, -2.95]]}], "infrared_active_frequencies_cm-1": [111, 166, 257, 292], "permittivity_that_each_adds": [0.25, 1.05, 1.27, 2.75], "other_optical_frequencies_cm-1": [88, 216, 292, 318], "highest_polar_longitudinal_frequency_cm-1": 345}, "ground_state": {"method": "r²SCAN", "program": "dft", "energy_above_hull_meV_per_atom": 12, "magnetic_order": "none"}, "notes_on_the_results": {"notes": ["The k-mesh may be coarse for the vibrations. It wasn't refined further, since a small error in their forces would change the static permittivity by under 4%.", "The least direct gap is only 0.69 eV in r²SCAN, whose gaps are usually too narrow, so the electronic permittivity and the figures that grow with it may be too large. In our tests r²SCAN's ε∞ was 7% above measurement in GaAs, but 29% in Cu₂O, whose band edge has d states.", "Of the 5.32 that the ions add to the mean permittivity, 2.75 comes from the vibration at 292 cm⁻¹ (kinetic energy 76% P and 22% Ga), 1.27 from that at 257 cm⁻¹ (73% P and 27% Ga) and 1.05 from that at 166 cm⁻¹ (69% Sr and 25% Ga). The lowest vibration that adds 0.1 or more is at 111 cm⁻¹ (67% Sr and 30% Ga), and adds 0.25. The polar vibrations' mean frequency, weighted by what each adds and taken over inverse squares, is 220 cm⁻¹.", "The lowest optical vibration's kinetic energy is 82% Ga and 18% P, and the highest one's 52% Ga and 48% P.", "With so narrow a gap the electronic permittivity can be far off.", "The structure's symmetry forbids piezoelectricity.", "The remaining notes are on the crystal's structure and ground state.", "The crystal lies 12 meV per atom above another structure of this formula, one built by analogy with a form of SrGa₂As₂, in space group P2/m.", "In r²SCAN, a gap as narrow as this crystal's is often half the real one, or less."]}, "run_times": {"this_property": ["r²SCAN DFPT Γ-point phonons, permittivity and Born charges with their ground state (5 atoms, 432 k-points, further k-points of its own for the field's response): 3.1 min on 4 vCPUs (Intel Xeon Platinum 8375C)."]}}